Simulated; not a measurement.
{"formula": "Y2Fe2Ge2C", "space_group": "C2/m", "property": "magnetic moments under pressure", "method": {"name": "r²SCAN, from cells of slightly less and more volume with the shape and atoms relaxed, at 0 K", "program": "dft", "known_error": "In our tests of r²SCAN on three strongly magnetic metals, the net moment's fall with pressure was within 12% of the measured one in two of them, but three times too small in YFe₂, and in 29 crystals whose d ln m/d ln V was 1 or more, another meta-GGA found no magnetic order in half, and typically differed by a factor of two in the rest."}, "notes": ["The remaining notes are on the crystal's structure and ground state.", "r²SCAN can give a metal moments that are too large, or that the real one lacks, and can choose the wrong order."], "caution": "The crystal's structure or ground state is in some doubt; see the notes after the results.", "values": {"log_moment_slope_with_log_volume": 1.56, "hydrostatic_bulk_modulus_GPa": 103}, "structure": {"cell": {"a": 10.83, "b": 3.949, "c": 6.914, "beta": 128.18}, "sites": [["Y", "4i", 0.441, 0, 0.7107], ["Fe", "4i", 0.196, 0, 0.0868], ["Ge", "4i", 0.158, 0, 0.6979], ["C", "2a", 0, 0, 0]], "relaxed_in": "r²SCAN", "starting_structure": "a calculated one, made by putting other elements into a structure from the Materials Project or the Crystallography Open Database and relaxing it with the learned potential PET-OMat"}, "ground_state": {"method": "r²SCAN", "program": "dft", "energy_above_hull_meV_per_atom": 0, "magnetic_order": "antiferromagnetic"}, "notes_on_the_results": {"notes": ["With 2% less and more volume (steps of 0.02 in ln V), and the shape and atoms relaxed, in the same magnetic order, the pressure changes by +2.15 and −1.97 GPa, which is a bulk modulus of 103 GPa. Each 1% of volume changes a by 0.35%, b by 0.21% and c by 0.37%, and the angles too.", "The integral of the spin density's size, which is 0.77 μB per atom, changes by −3.26% when squeezed and by +2.98% when stretched, so d ln m/d ln V is 1.56.", "The remaining notes are on the crystal's structure and ground state.", "In its magnetic order, a distortion strains the crystal by up to 0.3% and shifts atoms by up to 0.02 Å, which is averaged out in the structure that is given."]}, "run_times": {"this_property": ["r²SCAN relaxation in a fixed cell, 11 runs (14 atoms, 420 k-points, spin-polarised): from 50 s (2 steps) to 1.9 min (5 steps) on 16 vCPUs, summing to 14 min."]}}